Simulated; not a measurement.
{"formula": "Ba2TiO4", "space_group": "P2_1/c", "property": "relaxed structure and ground state", "method": {"name": "r²SCAN", "program": "ABINIT 10.8.3", "in_general": "The crystal is relaxed with density functional theory in ABINIT, a plane-wave PAW code, using r²SCAN, a meta-GGA functional, with spin. DFT starts from a learned potential's guess (PET-MAD or PET-OMat) where that lies near the starting structure, and from the starting structure too where the guess goes far. A few collinear magnetic orders are tried wherever a moment survives, and the relaxation keeps the starting symmetry unless such an order lowers it. All this is at 0 K, for perfectly ordered crystals, without zero-point energy, spin–orbit coupling, a Hubbard U or long-range dispersion forces. ABINIT's PAW files are the JTH set, which was made with PBE.", "caveats": ["With this program's PAW files, the formation energies of some oxides, nitrides and fluorides lay 0.04 to 0.07 eV per atom from another program's in tests."]}, "structure": {"cell": {"a": 6.173, "b": 7.719, "c": 11.914, "beta": 117.42}, "sites": [["Ba", "4e", 0.0251, -0.0005, 0.3012], ["Ba", "4e", 0.3075, 0.1585, 0.0748], ["Ti", "4e", 0.3427, 0.7202, 0.0825], ["O", "4e", 0.1429, 0.6748, 0.6371], ["O", "4e", 0.2575, 0.682, 0.4276], ["O", "4e", 0.279, 0.008, 0.5663], ["O", "4e", 0.3353, 0.2387, 0.8129]], "relaxed_in": "r²SCAN", "starting_structure": "a measured one from the Crystallography Open Database", "before_relaxation": {"space_group": "P2_1/c", "cell": {"a": 6.096, "b": 7.681, "c": 11.902, "beta": 117.77}, "sites": [["Ba", "4e", 0.0285, 0.0002, 0.3006], ["Ba", "4e", 0.31, 0.1588, 0.0754], ["Ti", "4e", 0.3413, 0.7202, 0.0824], ["O", "4e", 0.1445, 0.6757, 0.6396], ["O", "4e", 0.2505, 0.6801, 0.4267], ["O", "4e", 0.2872, 0.0066, 0.569], ["O", "4e", 0.3333, 0.2366, 0.8143]]}}, "values": {"volume_Å3_per_atom": 18.0, "density_g_per_cm3": 5.09, "formation_energy_eV_per_atom": -3.245, "band_gap_eV": 4.73, "least_direct_gap_eV": 4.84, "magnetic_order": "none"}, "measured": ["Measured at an unlisted temperature: a = 6.096 Å, b = 7.681 Å, c = 11.902 Å and β = 117.77° (Wu and Brown, Acta Crystallographica B 29, 2009, 1973; COD 2107242). The relaxed volume is 2.2% larger. In the measured cell, the relaxed fractional coordinates put every atom within 0.05 Å of its measured place."], "notes_on_the_results": {"notes": ["Relaxed Ba₂TiO₄: space group P2_1/c, 28 atoms in the primitive cell, 18.00 Å³ per atom, 5.09 g/cm³", "Neighbours: Ba1 has 8 O at 2.72 to 2.96 Å. Ba2 has 8 O at 2.58 to 3.48 Å and 1 Ti at 3.39 Å [1 more O at 3.65 Å]. Ti has 4 O (1 at 1.80, 1 at 1.82 and 2 at 1.83 Å) [TiO₄ tetrahedron, angles 104 to 112°]. O1 has 1 Ti at 1.83 Å and 4 Ba at 2.73 to 2.98 Å. O2 has 1 Ti at 1.83 Å and 5 Ba (4 at 2.70 to 3.10 and 1 at 3.48 Å). O3 has 1 Ti at 1.80 Å and 3 Ba (1 at 2.58, 1 at 2.81 and 1 at 2.96 Å). O4 has 1 Ti at 1.82 Å and 4 Ba (3 at 2.72 to 2.87 and 1 at 3.26 Å). The shortest Ba–Ba distance is 3.92 Å.", "Formation energy: −3.245 eV per atom, from bcc Ba (space group Im-3m), ω-Ti (space group P6/mmm, lower in r²SCAN than its usual form) and O₂ molecules.", "Magnetism: no moments survive from a start with parallel spins.", "Band gap (r²SCAN): 4.73 eV, indirect, from the zone-boundary point k = (0.5, 0, 0) to Γ. The least direct gap is 4.84 eV, at Γ. Here k is in the reciprocal axes of the conventional cell."]}, "run_times": {"this_calculation": ["ABINIT, r²SCAN single point, 2 runs (28 atoms): 9.8 min (12 k-points, spin-polarised, light settings) and 17 min (40 k-points) on 16 vCPUs (AMD EPYC).", "The learned potential PET-OMat, finite-difference Hessian to precondition DFT's relaxation (28 atoms): 11 s on 4 vCPUs (Intel Xeon).", "ABINIT, r²SCAN relaxation (28 atoms, 12 k-points, 6 steps): 45 min on 16 vCPUs (Intel Xeon).", "ABINIT, r²SCAN single point with band energies (28 atoms, 24 k-points, bands at 104 k-points): 39 min on 16 vCPUs (AMD EPYC).", "Together these used 30 vCPU-hours."]}}